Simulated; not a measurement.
{"material": "amorphous Al₀.₅Dy₀.₅O₁.₀₉N₀.₂₇ on 4H-SiC", "family": "amorphous insulators on GaN and silicon carbide", "design": {"channel": "4H-SiC", "host": "Al", "guest": "Dy", "share": 0.5, "nitrogen": 0.2}, "what": "one periodic stack of amorphous Al₀.₅Dy₀.₅O₁.₀₉N₀.₂₇ and 4H-SiC(0001), with two interfaces", "formula": "Al22Dy22C120H24N14O57Si120", "method": "Quenched from the melt with the learned potential PET-MAD, and partly relaxed in r²SCAN (our DFT code) with the channel's inner planes held. The barriers use this stack's line-up, HSE06 edges for the channel, and dielectric-dependent PBE0 edges for the vibrating glass. The channel is two mirrored halves, whose backs are capped with hydrogen and face each other across a gap.", "check_against_measurements": {"summary": "Barriers for holes were compared with 18 photoemission values from three groups, mostly of simple oxides on GaN. A change of insulator within one group's values was 0.63 eV off, against 1.03 eV for predicting no change, but among the metal oxides alone it was hardly better than predicting no change. Barriers for electrons failed the same check (1.6 eV off, no better than no change), and oxynitrides, the interface's own dipole and the other properties are unchecked.", "properties": {"barrier for holes": {"bar": "missed, with an error in a change of 0.63 eV, where 0.5 was allowed and predicting no change gives 1.03", "least_change_taken_as_resolved": "0.65 eV"}}, "failed": {"barrier for electrons": "an error in a change of 1.63 eV, against a bar of 0.50 and 1.60 for predicting no change"}}, "known_limit": "Against 12 measured cases on GaN and SiC, ten of this method's conduction edges were within about 0.8 eV, as often high as low. MgO's was about 3 eV too low, and that of an oxide of Al and Ti 1.5 eV too high. So a change in the barrier for electrons between insulators was no better than predicting none. Where our DFT code holds a lanthanide's 4f shell in the core, it uses pslibrary's PAW files with an added f projector. That projector was set by agreement with VASP, so a repeat in VASP isn't wholly independent.", "caveats": ["The learned potential treated Dy as Y. DFT has Dy with its 4f shell in the core, so the edges leave out any 4f levels.", "By our own rule, a cell is partly crystallised if its cations' strongest Bragg peak is over half a perfect crystal's. Glassy ones have 0.15 to 0.4 of it, and some lie between.", "The hybrid's gaps of these glasses can miss those of real films by about 2 eV either way. Silica's is 9.9 eV against a measured 8.9 (Afanas'ev and Stesmans, 2000), and MgO's barriers on GaN are 2.3 eV for holes and 0.1 for electrons, against a measured 1.2 and 2.8 (Supardan and colleagues, 2019)."], "against_photoemission": "This very pair wasn't compared. In the check's Al₂O₃ on 4H-SiC, the insulator's conduction edge over the channel's valence edge is 0.82 eV below one group's measured value, and the barrier for holes is 0.71 eV above one group's measured value. In the check's Al₂Hf₂O₇ on 4H-SiC, the insulator's conduction edge over the channel's valence edge is 0.24 eV below one group's measured value, and the barrier for holes is 1.01 eV above one group's measured value. Nitrogen moves the valence edge, and this design may miss by another amount.", "quench_ps": 13.8, "partly_crystallised": false, "strongest_bragg_peak_of_the_cations": 0.263, "barriers_ev": {"electrons": 1.15, "holes": 0.576}, "r2scan_gap_at_one_k_point_ev": 2.557, "largest_force_left_ev_angstrom": 0.044, "structure_from_learned_potential": {"lattice_angstrom": [[9.228, 5.328, 0.0], [-9.228, 5.328, 0.0], [0.0, 0.0, 45.375]], "sites_fractional": [["Si", 0.0013, 0.5034, 0.6022], ["Si", 0.1688, 0.8398, 0.6053], ["Si", 0.0013, 0.0104, 0.6046], ["Si", 0.1705, 0.3387, 0.604], ["Si", 0.3311, 0.6668, 0.603], ["Si", 0.3386, 0.1727, 0.607], ["Si", 0.5013, 0.5032, 0.6032], ["Si", 0.6642, 0.8358, 0.6037], ["Si", 0.4985, 0.0007, 0.604], ["Si", 0.6707, 0.3387, 0.6049], ["Si", 0.8354, 0.673, 0.6027], ["Si", 0.8298, 0.1659, 0.6044], ["C", 0.1665, 0.6713, 0.59], ["C", 0.3341, 0.0049, 0.591], ["C", 0.1715, 0.1721, 0.5914], ["C", 0.3351, 0.5029, 0.5895], ["C", 0.4982, 0.8341, 0.5901], ["C", 0.5024, 0.3363, 0.5908], ["C", 0.6673, 0.6706, 0.5902], ["C", 0.8319, 0.0015, 0.5899], ["C", 0.666, 0.1695, 0.5907], ["C", 0.8354, 0.5044, 0.5898], ["C", 0.0024, 0.841, 0.5911], ["C", 0.9999, 0.3343, 0.5908], ["Si", 0.1666, 0.6679, 0.5483], ["Si", 0.3333, 0.0013, 0.549], ["Si", 0.168, 0.1675, 0.549], ["Si", 0.3336, 0.5001, 0.5481], ["Si", 0.4997, 0.8335, 0.5484], ["Si", 0.4999, 0.3329, 0.5489], ["Si", 0.6667, 0.6674, 0.5483], ["Si", 0.833, 0.0001, 0.5484], ["Si", 0.6663, 0.1672, 0.5488], ["Si", 0.8333, 0.5003, 0.5482], ["Si", 0.0008, 0.8351, 0.5488], ["Si", 0.9997, 0.333, 0.5486], ["C", 0.1667, 0.5, 0.5347], ["C", 0.3333, 0.8333, 0.5347], ["C", 0.1667, 1.0, 0.5347], ["C", 0.3333, 0.3333, 0.5347], ["C", 0.5, 0.6667, 0.5347], ["C", 0.5, 0.1667, 0.5347], ["C", 0.6667, 0.5, 0.5347], ["C", 0.8333, 0.8333, 0.5347], ["C", 0.6667, 1.0, 0.5347], ["C", 0.8333, 0.3333, 0.5347], ["C", 0.0, 0.6667, 0.5347], ["C", 0.0, 0.1667, 0.5347], ["Si", 0.1667, 0.5, 0.493], ["Si", 0.3333, 0.8333, 0.493], ["Si", 0.1667, 1.0, 0.493], ["Si", 0.3333, 0.3333, 0.493], ["Si", 0.5, 0.6667, 0.493], ["Si", 0.5, 0.1667, 0.493], ["Si", 0.6667, 0.5, 0.493], ["Si", 0.8333, 0.8333, 0.493], ["Si", 0.6667, 1.0, 0.493], ["Si", 0.8333, 0.3333, 0.493], ["Si", 0.0, 0.6667, 0.493], ["Si", 0.0, 0.1667, 0.493], ["C", 0.1667, 0.6667, 0.4791], ["C", 0.3333, 0.0, 0.4791], ["C", 0.1667, 0.1667, 0.4791], ["C", 0.3333, 0.5, 0.4791], ["C", 0.5, 0.8333, 0.4791], ["C", 0.5, 0.3333, 0.4791], ["C", 0.6667, 0.6667, 0.4791], ["C", 0.8333, 0.0, 0.4791], ["C", 0.6667, 0.1667, 0.4791], ["C", 0.8333, 0.5, 0.4791], ["C", 0.0, 0.8333, 0.4791], ["C", 0.0, 0.3333, 0.4791], ["Si", 0.1667, 0.6667, 0.4375], ["Si", 0.3333, 0.0, 0.4375], ["Si", 0.1667, 0.1667, 0.4375], ["Si", 0.3333, 0.5, 0.4375], ["Si", 0.5, 0.8333, 0.4375], ["Si", 0.5, 0.3333, 0.4375], ["Si", 0.6667, 0.6667, 0.4375], ["Si", 0.8333, 0.0, 0.4375], ["Si", 0.6667, 0.1667, 0.4375], ["Si", 0.8333, 0.5, 0.4375], ["Si", 0.0, 0.8333, 0.4375], ["Si", 0.0, 0.3333, 0.4375], ["C", 1.0, 0.5, 0.4237], ["C", 0.1667, 0.8333, 0.4237], ["C", 0.0, 0.0, 0.4237], ["C", 0.1667, 0.3333, 0.4237], ["C", 0.3333, 0.6667, 0.4237], ["C", 0.3333, 0.1667, 0.4237], ["C", 0.5, 0.5, 0.4237], ["C", 0.6667, 0.8333, 0.4237], ["C", 0.5, 1.0, 0.4237], ["C", 0.6667, 0.3333, 0.4237], ["C", 0.8333, 0.6667, 0.4237], ["C", 0.8333, 0.1667, 0.4237], ["Si", 1.0, 0.5, 0.382], ["Si", 0.1667, 0.8333, 0.382], ["Si", 0.0, 0.0, 0.382], ["Si", 0.1667, 0.3333, 0.382], ["Si", 0.3333, 0.6667, 0.382], ["Si", 0.3333, 0.1667, 0.382], ["Si", 0.5, 0.5, 0.382], ["Si", 0.6667, 0.8333, 0.382], ["Si", 0.5, 1.0, 0.382], ["Si", 0.6667, 0.3333, 0.382], ["Si", 0.8333, 0.6667, 0.382], ["Si", 0.8333, 0.1667, 0.382], ["C", 0.1667, 0.6667, 0.3681], ["C", 0.3333, 0.0, 0.3681], ["C", 0.1667, 0.1667, 0.3681], ["C", 0.3333, 0.5, 0.3681], ["C", 0.5, 0.8333, 0.3681], ["C", 0.5, 0.3333, 0.3681], ["C", 0.6667, 0.6667, 0.3681], ["C", 0.8333, 0.0, 0.3681], ["C", 0.6667, 0.1667, 0.3681], ["C", 0.8333, 0.5, 0.3681], ["C", 0.0, 0.8333, 0.3681], ["C", 0.0, 0.3333, 0.3681], ["H", 0.1667, 0.6667, 0.3445], ["H", 0.3333, 0.0, 0.3445], ["H", 0.1667, 0.1667, 0.3445], ["H", 0.3333, 0.5, 0.3445], ["H", 0.5, 0.8333, 0.3445], ["H", 0.5, 0.3333, 0.3445], ["H", 0.6667, 0.6667, 0.3445], ["H", 0.8333, 0.0, 0.3445], ["H", 0.6667, 0.1667, 0.3445], ["H", 0.8333, 0.5, 0.3445], ["H", 0.0, 0.8333, 0.3445], ["H", 0.0, 0.3333, 0.3445], ["Si", 0.002, 0.5076, 0.0006], ["Si", 0.1694, 0.8442, 0.0017], ["Si", 0.9966, 0.0063, 0.0], ["Si", 0.1659, 0.3385, 0.0011], ["Si", 0.333, 0.671, 0.0014], ["Si", 0.3275, 0.1663, 0.0029], ["Si", 0.4955, 0.4936, 0.9985], ["Si", 0.6626, 0.8311, 0.9978], ["Si", 0.4983, 0.0015, 0.9998], ["Si", 0.6658, 0.3334, 0.9973], ["Si", 0.8339, 0.6702, 0.9989], ["Si", 0.8304, 0.1689, 0.9986], ["C", 0.1672, 0.6735, 0.0144], ["C", 0.3342, 0.0037, 0.0153], ["C", 0.1626, 0.1693, 0.0149], ["C", 0.3346, 0.5036, 0.0135], ["C", 0.5004, 0.8352, 0.0136], ["C", 0.499, 0.3325, 0.0136], ["C", 0.6635, 0.6645, 0.0121], ["C", 0.8281, 0.0003, 0.0129], ["C", 0.6661, 0.1688, 0.0128], ["C", 0.8321, 0.502, 0.0127], ["C", 0.9991, 0.8389, 0.0131], ["C", 0.9972, 0.3371, 0.0135], ["Si", 0.1667, 0.6678, 0.056], ["Si", 0.3338, 0.0005, 0.0563], ["Si", 0.1655, 0.1669, 0.0561], ["Si", 0.3342, 0.5007, 0.0555], ["Si", 0.5008, 0.8339, 0.0554], ["Si", 0.5006, 0.3337, 0.0554], ["Si", 0.6658, 0.6661, 0.0547], ["Si", 0.8319, 0.9998, 0.055], ["Si", 0.6669, 0.1673, 0.0549], ["Si", 0.8325, 0.4998, 0.055], ["Si", 0.9995, 0.8343, 0.0554], ["Si", 0.9988, 0.3337, 0.0554], ["C", 0.1667, 0.5, 0.0692], ["C", 0.3333, 0.8333, 0.0692], ["C", 0.1667, 1.0, 0.0692], ["C", 0.3333, 0.3333, 0.0692], ["C", 0.5, 0.6667, 0.0692], ["C", 0.5, 0.1667, 0.0692], ["C", 0.6667, 0.5, 0.0692], ["C", 0.8333, 0.8333, 0.0692], ["C", 0.6667, 1.0, 0.0692], ["C", 0.8333, 0.3333, 0.0692], ["C", 0.0, 0.6667, 0.0692], ["C", 0.0, 0.1667, 0.0692], ["Si", 0.1667, 0.5, 0.111], ["Si", 0.3333, 0.8333, 0.111], ["Si", 0.1667, 1.0, 0.111], ["Si", 0.3333, 0.3333, 0.111], ["Si", 0.5, 0.6667, 0.111], ["Si", 0.5, 0.1667, 0.111], ["Si", 0.6667, 0.5, 0.111], ["Si", 0.8333, 0.8333, 0.111], ["Si", 0.6667, 1.0, 0.111], ["Si", 0.8333, 0.3333, 0.111], ["Si", 0.0, 0.6667, 0.111], ["Si", 0.0, 0.1667, 0.111], ["C", 0.1667, 0.6667, 0.1249], ["C", 0.3333, 0.0, 0.1249], ["C", 0.1667, 0.1667, 0.1249], ["C", 0.3333, 0.5, 0.1249], ["C", 0.5, 0.8333, 0.1249], ["C", 0.5, 0.3333, 0.1249], ["C", 0.6667, 0.6667, 0.1249], ["C", 0.8333, 0.0, 0.1249], ["C", 0.6667, 0.1667, 0.1249], ["C", 0.8333, 0.5, 0.1249], ["C", 0.0, 0.8333, 0.1249], ["C", 0.0, 0.3333, 0.1249], ["Si", 0.1667, 0.6667, 0.1665], ["Si", 0.3333, 0.0, 0.1665], ["Si", 0.1667, 0.1667, 0.1665], ["Si", 0.3333, 0.5, 0.1665], ["Si", 0.5, 0.8333, 0.1665], ["Si", 0.5, 0.3333, 0.1665], ["Si", 0.6667, 0.6667, 0.1665], ["Si", 0.8333, 0.0, 0.1665], ["Si", 0.6667, 0.1667, 0.1665], ["Si", 0.8333, 0.5, 0.1665], ["Si", 0.0, 0.8333, 0.1665], ["Si", 0.0, 0.3333, 0.1665], ["C", 1.0, 0.5, 0.1802], ["C", 0.1667, 0.8333, 0.1802], ["C", 0.0, 0.0, 0.1802], ["C", 0.1667, 0.3333, 0.1802], ["C", 0.3333, 0.6667, 0.1802], ["C", 0.3333, 0.1667, 0.1802], ["C", 0.5, 0.5, 0.1802], ["C", 0.6667, 0.8333, 0.1802], ["C", 0.5, 1.0, 0.1802], ["C", 0.6667, 0.3333, 0.1802], ["C", 0.8333, 0.6667, 0.1802], ["C", 0.8333, 0.1667, 0.1802], ["Si", 1.0, 0.5, 0.222], ["Si", 0.1667, 0.8333, 0.222], ["Si", 0.0, 0.0, 0.222], ["Si", 0.1667, 0.3333, 0.222], ["Si", 0.3333, 0.6667, 0.222], ["Si", 0.3333, 0.1667, 0.222], ["Si", 0.5, 0.5, 0.222], ["Si", 0.6667, 0.8333, 0.222], ["Si", 0.5, 1.0, 0.222], ["Si", 0.6667, 0.3333, 0.222], ["Si", 0.8333, 0.6667, 0.222], ["Si", 0.8333, 0.1667, 0.222], ["C", 0.1667, 0.6667, 0.2359], ["C", 0.3333, 0.0, 0.2359], ["C", 0.1667, 0.1667, 0.2359], ["C", 0.3333, 0.5, 0.2359], ["C", 0.5, 0.8333, 0.2359], ["C", 0.5, 0.3333, 0.2359], ["C", 0.6667, 0.6667, 0.2359], ["C", 0.8333, 0.0, 0.2359], ["C", 0.6667, 0.1667, 0.2359], ["C", 0.8333, 0.5, 0.2359], ["C", 0.0, 0.8333, 0.2359], ["C", 0.0, 0.3333, 0.2359], ["H", 0.1667, 0.6667, 0.2594], ["H", 0.3333, 0.0, 0.2594], ["H", 0.1667, 0.1667, 0.2594], ["H", 0.3333, 0.5, 0.2594], ["H", 0.5, 0.8333, 0.2594], ["H", 0.5, 0.3333, 0.2594], ["H", 0.6667, 0.6667, 0.2594], ["H", 0.8333, 0.0, 0.2594], ["H", 0.6667, 0.1667, 0.2594], ["H", 0.8333, 0.5, 0.2594], ["H", 0.0, 0.8333, 0.2594], ["H", 0.0, 0.3333, 0.2594], ["N", 0.8277, 0.9807, 0.8314], ["Dy", 0.771, 0.4821, 0.7269], ["Dy", 0.6583, 0.6591, 0.6754], ["N", 0.0556, 0.34, 0.8571], ["O", 0.4777, 0.8457, 0.9061], ["Al", 0.0915, 0.3983, 0.8963], ["O", 0.2971, 0.3905, 0.7112], ["N", 0.6688, 0.4288, 0.8626], ["O", 0.9183, 0.6329, 0.6889], ["O", 0.638, 0.6246, 0.9127], ["Dy", 0.2637, 0.9634, 0.7317], ["O", 0.7609, 0.1204, 0.7771], ["Dy", 0.6212, 0.1881, 0.7986], ["O", 0.6906, 0.7088, 0.8545], ["O", 0.3168, 0.1602, 0.9664], ["O", 0.5441, 0.7236, 0.7078], ["N", 0.8384, 0.685, 0.8066], ["O", 0.3117, 0.6492, 0.6389], ["Dy", 0.2605, 0.4887, 0.8347], ["N", 0.1551, 0.9826, 0.6915], ["N", 0.8474, 0.8691, 0.6857], ["O", 0.9344, 0.4115, 0.9049], ["O", 0.9456, 0.5525, 0.764], ["O", 0.7891, 0.3044, 0.7088], ["N", 0.6274, 0.3914, 0.7808], ["Dy", 0.6344, 0.1587, 0.6741], ["O", 0.2333, 0.8389, 0.8648], ["Dy", 0.8341, 0.3422, 0.8611], ["O", 0.4754, 0.4614, 0.9619], ["Dy", 0.5901, 0.527, 0.8208], ["Al", 0.48, 0.2965, 0.947], ["Dy", 0.9833, 0.3037, 0.7801], ["Al", 0.2986, 0.9991, 0.6655], ["O", 0.1871, 0.8592, 0.9645], ["N", 0.3527, 0.1829, 0.6463], ["O", 0.4125, 0.4857, 0.789], ["O", 0.263, 0.5567, 0.9019], ["O", 0.9945, 0.0248, 0.9633], ["Al", 0.7177, 0.9662, 0.7994], ["O", 0.5076, 0.5017, 0.6396], ["O", 0.9944, 0.0344, 0.6404], ["O", 0.8394, 0.6681, 0.6391], ["Dy", 0.3163, 0.8428, 0.8197], ["O", 0.0174, 0.9023, 0.8572], ["Al", 0.5179, 0.3582, 0.6593], ["Dy", 0.8465, 0.8413, 0.9296], ["O", 0.0029, 0.5068, 0.6401], ["O", 0.842, 0.1712, 0.9617], ["O", 0.1659, 0.7362, 0.9134], ["O", 0.4887, 0.9954, 0.9645], ["Dy", 0.9964, 0.0999, 0.8695], ["O", 0.5544, 0.9473, 0.8151], ["O", 0.1096, 0.2036, 0.7911], ["Al", 0.856, 0.5242, 0.6563], ["Dy", 0.4641, 0.2147, 0.8673], ["Al", 0.8617, 0.8257, 0.8347], ["O", 0.1583, 0.3353, 0.9656], ["O", 0.8135, 0.1432, 0.6402], ["Dy", 0.6049, 0.0827, 0.9253], ["Dy", 0.1713, 0.1999, 0.6792], ["O", 0.1496, 0.4953, 0.7501], ["O", 0.2248, 0.6067, 0.6912], ["Al", 0.8216, 0.989, 0.6592], ["O", 0.7368, 0.6641, 0.74], ["N", 0.5826, 0.4366, 0.6962], ["N", 0.4255, 0.157, 0.9164], ["O", 0.8959, 0.6864, 0.897], ["O", 0.8486, 0.6819, 0.963], ["O", 0.9747, 0.9175, 0.7556], ["O", 0.0625, 0.2344, 0.9121], ["O", 0.102, 0.9583, 0.9138], ["Al", 0.8278, 0.7666, 0.7721], ["O", 0.2427, 0.818, 0.7687], ["Al", 0.1524, 0.4965, 0.6585], ["Dy", 0.846, 0.51, 0.9335], ["O", 0.373, 0.3478, 0.8422], ["Al", 0.7161, 0.5992, 0.881], ["Al", 0.8244, 0.5105, 0.794], ["O", 0.3848, 0.7151, 0.8524], ["Al", 0.8959, 0.2241, 0.7077], ["N", 0.981, 0.1714, 0.7349], ["Al", 0.0823, 0.8269, 0.8861], ["Al", 0.0817, 0.1078, 0.7564], ["Dy", 0.6256, 0.9013, 0.8629], ["Al", 0.255, 0.0234, 0.9371], ["O", 0.4885, 0.9885, 0.64], ["O", 0.7575, 0.0552, 0.6912], ["O", 0.1742, 0.8499, 0.6415], ["Dy", 0.4653, 0.644, 0.932], ["O", 0.6395, 0.1327, 0.8725], ["Dy", 0.4293, 0.7973, 0.6777], ["N", 0.6843, 0.3576, 0.6433], ["O", 0.8414, 0.3677, 0.8119], ["O", 0.3206, 0.6744, 0.9648], ["Dy", 0.4885, 0.5221, 0.7399], ["Al", 0.0112, 0.1922, 0.9483], ["Al", 0.1788, 0.4569, 0.7148], ["O", 0.1765, 0.3562, 0.6401], ["O", 0.265, 0.1457, 0.7524], ["Al", 0.3032, 0.7397, 0.8872], ["O", 0.8024, 0.9731, 0.8979], ["N", 0.4204, 0.9882, 0.6952], ["Dy", 0.3328, 0.2464, 0.7964], ["N", 0.659, 0.3316, 0.9592], ["O", 0.6992, 0.8298, 0.7753], ["O", 0.172, 0.5945, 0.8062], ["O", 0.4033, 0.1031, 0.8196], ["O", 0.0481, 0.3446, 0.6863], ["Al", 0.1361, 0.6301, 0.7702], ["Dy", 0.7744, 0.9146, 0.7278], ["Al", 0.9878, 0.8256, 0.6809], ["O", 0.662, 0.8383, 0.6407], ["O", 0.0238, 0.5424, 0.9641], ["O", 0.656, 0.8167, 0.9614], ["Al", 0.1817, 0.6994, 0.9497]]}, "structure_after_r2scan": {"lattice_angstrom": [[9.228, 5.328, 0.0], [-9.228, 5.328, 0.0], [0.0, 0.0, 45.375]], "sites_fractional": [["Si", 0.0018, 0.499, 0.6021], ["Si", 0.1652, 0.8352, 0.6051], ["Si", 0.0006, 0.0064, 0.6042], ["Si", 0.1696, 0.3344, 0.604], ["Si", 0.3303, 0.6633, 0.6031], ["Si", 0.3377, 0.1687, 0.6071], ["Si", 0.5004, 0.4986, 0.6034], ["Si", 0.6635, 0.8315, 0.6038], ["Si", 0.4956, 0.9957, 0.6041], ["Si", 0.6701, 0.3337, 0.6047], ["Si", 0.8348, 0.6686, 0.6023], ["Si", 0.8283, 0.1606, 0.6045], ["C", 0.1658, 0.6682, 0.5901], ["C", 0.3317, 0.0004, 0.5909], ["C", 0.1708, 0.1685, 0.5912], ["C", 0.3346, 0.4997, 0.5896], ["C", 0.4978, 0.8308, 0.5903], ["C", 0.5017, 0.3325, 0.5906], ["C", 0.6664, 0.6666, 0.5902], ["C", 0.8311, 0.9975, 0.5898], ["C", 0.6645, 0.1646, 0.5907], ["C", 0.8356, 0.5006, 0.5897], ["C", 0.0005, 0.8372, 0.5907], ["C", 0.9988, 0.33, 0.5907], ["Si", 0.1666, 0.6675, 0.5484], ["Si", 0.3328, 0.0005, 0.5491], ["Si", 0.1681, 0.1671, 0.5491], ["Si", 0.3337, 0.4997, 0.5483], ["Si", 0.4996, 0.8329, 0.5485], ["Si", 0.4998, 0.3323, 0.5489], ["Si", 0.6665, 0.6668, 0.5484], ["Si", 0.8327, 0.9993, 0.5484], ["Si", 0.666, 0.1662, 0.5489], ["Si", 0.8335, 0.4997, 0.5482], ["Si", 0.0005, 0.8345, 0.5487], ["Si", 0.9994, 0.3321, 0.5486], ["C", 0.1667, 0.5, 0.5347], ["C", 0.3333, 0.8333, 0.5347], ["C", 0.1667, 1.0, 0.5347], ["C", 0.3333, 0.3333, 0.5347], ["C", 0.5, 0.6667, 0.5347], ["C", 0.5, 0.1667, 0.5347], ["C", 0.6667, 0.5, 0.5347], ["C", 0.8333, 0.8333, 0.5347], ["C", 0.6667, 1.0, 0.5347], ["C", 0.8333, 0.3333, 0.5347], ["C", 0.0, 0.6667, 0.5347], ["C", 0.0, 0.1667, 0.5347], ["Si", 0.1667, 0.5, 0.493], ["Si", 0.3333, 0.8333, 0.493], ["Si", 0.1667, 1.0, 0.493], ["Si", 0.3333, 0.3333, 0.493], ["Si", 0.5, 0.6667, 0.493], ["Si", 0.5, 0.1667, 0.493], ["Si", 0.6667, 0.5, 0.493], ["Si", 0.8333, 0.8333, 0.493], ["Si", 0.6667, 1.0, 0.493], ["Si", 0.8333, 0.3333, 0.493], ["Si", 0.0, 0.6667, 0.493], ["Si", 0.0, 0.1667, 0.493], ["C", 0.1667, 0.6667, 0.4791], ["C", 0.3333, 0.0, 0.4791], ["C", 0.1667, 0.1667, 0.4791], ["C", 0.3333, 0.5, 0.4791], ["C", 0.5, 0.8333, 0.4791], ["C", 0.5, 0.3333, 0.4791], ["C", 0.6667, 0.6667, 0.4791], ["C", 0.8333, 0.0, 0.4791], ["C", 0.6667, 0.1667, 0.4791], ["C", 0.8333, 0.5, 0.4791], ["C", 0.0, 0.8333, 0.4791], ["C", 0.0, 0.3333, 0.4791], ["Si", 0.1667, 0.6667, 0.4375], ["Si", 0.3333, 0.0, 0.4375], ["Si", 0.1667, 0.1667, 0.4375], ["Si", 0.3333, 0.5, 0.4375], ["Si", 0.5, 0.8333, 0.4375], ["Si", 0.5, 0.3333, 0.4375], ["Si", 0.6667, 0.6667, 0.4375], ["Si", 0.8333, 0.0, 0.4375], ["Si", 0.6667, 0.1667, 0.4375], ["Si", 0.8333, 0.5, 0.4375], ["Si", 0.0, 0.8333, 0.4375], ["Si", 0.0, 0.3333, 0.4375], ["C", 1.0, 0.5, 0.4237], ["C", 0.1667, 0.8333, 0.4237], ["C", 0.0, 0.0, 0.4237], ["C", 0.1667, 0.3333, 0.4237], ["C", 0.3333, 0.6667, 0.4237], ["C", 0.3333, 0.1667, 0.4237], ["C", 0.5, 0.5, 0.4237], ["C", 0.6667, 0.8333, 0.4237], ["C", 0.5, 1.0, 0.4237], ["C", 0.6667, 0.3333, 0.4237], ["C", 0.8333, 0.6667, 0.4237], ["C", 0.8333, 0.1667, 0.4237], ["Si", 1.0, 0.5, 0.382], ["Si", 0.1667, 0.8333, 0.382], ["Si", 0.0, 0.0, 0.382], ["Si", 0.1667, 0.3333, 0.382], ["Si", 0.3333, 0.6667, 0.382], ["Si", 0.3333, 0.1667, 0.382], ["Si", 0.5, 0.5, 0.382], ["Si", 0.6667, 0.8333, 0.382], ["Si", 0.5, 1.0, 0.382], ["Si", 0.6667, 0.3333, 0.382], ["Si", 0.8333, 0.6667, 0.382], ["Si", 0.8333, 0.1667, 0.382], ["C", 0.1667, 0.6667, 0.3681], ["C", 0.3333, 0.0, 0.3681], ["C", 0.1667, 0.1667, 0.3681], ["C", 0.3333, 0.5, 0.3681], ["C", 0.5, 0.8333, 0.3681], ["C", 0.5, 0.3333, 0.3681], ["C", 0.6667, 0.6667, 0.3681], ["C", 0.8333, 0.0, 0.3681], ["C", 0.6667, 0.1667, 0.3681], ["C", 0.8333, 0.5, 0.3681], ["C", 0.0, 0.8333, 0.3681], ["C", 0.0, 0.3333, 0.3681], ["H", 0.1667, 0.6667, 0.3445], ["H", 0.3333, 0.0, 0.3445], ["H", 0.1667, 0.1667, 0.3445], ["H", 0.3333, 0.5, 0.3445], ["H", 0.5, 0.8333, 0.3445], ["H", 0.5, 0.3333, 0.3445], ["H", 0.6667, 0.6667, 0.3445], ["H", 0.8333, 0.0, 0.3445], ["H", 0.6667, 0.1667, 0.3445], ["H", 0.8333, 0.5, 0.3445], ["H", 0.0, 0.8333, 0.3445], ["H", 0.0, 0.3333, 0.3445], ["Si", 0.0024, 0.5045, 0.001], ["Si", 0.1706, 0.8408, 0.0015], ["Si", 0.9975, 0.0025, 0.0001], ["Si", 0.166, 0.3354, 0.0008], ["Si", 0.3338, 0.6683, 0.0016], ["Si", 0.3285, 0.1637, 0.0024], ["Si", 0.4962, 0.4901, 0.9983], ["Si", 0.6636, 0.8289, 0.9977], ["Si", 0.5001, 0.9988, 0.0001], ["Si", 0.667, 0.3312, 0.9975], ["Si", 0.8349, 0.6673, 0.9986], ["Si", 0.8312, 0.1655, 0.9988], ["C", 0.168, 0.6709, 0.0146], ["C", 0.3352, 0.0016, 0.0151], ["C", 0.164, 0.167, 0.0146], ["C", 0.3349, 0.5007, 0.0133], ["C", 0.5011, 0.8327, 0.0138], ["C", 0.4993, 0.3297, 0.0137], ["C", 0.6644, 0.6622, 0.0119], ["C", 0.8293, 0.9977, 0.0131], ["C", 0.6673, 0.1665, 0.013], ["C", 0.8331, 0.5001, 0.013], ["C", 0.0004, 0.8361, 0.0131], ["C", 0.9979, 0.3344, 0.0136], ["Si", 0.1668, 0.6676, 0.056], ["Si", 0.3339, 0.0002, 0.0561], ["Si", 0.1658, 0.1665, 0.0558], ["Si", 0.3342, 0.5001, 0.0553], ["Si", 0.5009, 0.8333, 0.0553], ["Si", 0.5005, 0.333, 0.0552], ["Si", 0.6658, 0.6655, 0.0544], ["Si", 0.8319, 0.9992, 0.0549], ["Si", 0.6672, 0.1669, 0.0549], ["Si", 0.8326, 0.4995, 0.0549], ["Si", 0.9998, 0.8339, 0.0552], ["Si", 0.9988, 0.3331, 0.0553], ["C", 0.1667, 0.5, 0.0692], ["C", 0.3333, 0.8333, 0.0692], ["C", 0.1667, 1.0, 0.0692], ["C", 0.3333, 0.3333, 0.0692], ["C", 0.5, 0.6667, 0.0692], ["C", 0.5, 0.1667, 0.0692], ["C", 0.6667, 0.5, 0.0692], ["C", 0.8333, 0.8333, 0.0692], ["C", 0.6667, 1.0, 0.0692], ["C", 0.8333, 0.3333, 0.0692], ["C", 0.0, 0.6667, 0.0692], ["C", 0.0, 0.1667, 0.0692], ["Si", 0.1667, 0.5, 0.111], ["Si", 0.3333, 0.8333, 0.111], ["Si", 0.1667, 1.0, 0.111], ["Si", 0.3333, 0.3333, 0.111], ["Si", 0.5, 0.6667, 0.111], ["Si", 0.5, 0.1667, 0.111], ["Si", 0.6667, 0.5, 0.111], ["Si", 0.8333, 0.8333, 0.111], ["Si", 0.6667, 1.0, 0.111], ["Si", 0.8333, 0.3333, 0.111], ["Si", 0.0, 0.6667, 0.111], ["Si", 0.0, 0.1667, 0.111], ["C", 0.1667, 0.6667, 0.1249], ["C", 0.3333, 0.0, 0.1249], ["C", 0.1667, 0.1667, 0.1249], ["C", 0.3333, 0.5, 0.1249], ["C", 0.5, 0.8333, 0.1249], ["C", 0.5, 0.3333, 0.1249], ["C", 0.6667, 0.6667, 0.1249], ["C", 0.8333, 0.0, 0.1249], ["C", 0.6667, 0.1667, 0.1249], ["C", 0.8333, 0.5, 0.1249], ["C", 0.0, 0.8333, 0.1249], ["C", 0.0, 0.3333, 0.1249], ["Si", 0.1667, 0.6667, 0.1665], ["Si", 0.3333, 0.0, 0.1665], ["Si", 0.1667, 0.1667, 0.1665], ["Si", 0.3333, 0.5, 0.1665], ["Si", 0.5, 0.8333, 0.1665], ["Si", 0.5, 0.3333, 0.1665], ["Si", 0.6667, 0.6667, 0.1665], ["Si", 0.8333, 0.0, 0.1665], ["Si", 0.6667, 0.1667, 0.1665], ["Si", 0.8333, 0.5, 0.1665], ["Si", 0.0, 0.8333, 0.1665], ["Si", 0.0, 0.3333, 0.1665], ["C", 1.0, 0.5, 0.1802], ["C", 0.1667, 0.8333, 0.1802], ["C", 0.0, 0.0, 0.1802], ["C", 0.1667, 0.3333, 0.1802], ["C", 0.3333, 0.6667, 0.1802], ["C", 0.3333, 0.1667, 0.1802], ["C", 0.5, 0.5, 0.1802], ["C", 0.6667, 0.8333, 0.1802], ["C", 0.5, 1.0, 0.1802], ["C", 0.6667, 0.3333, 0.1802], ["C", 0.8333, 0.6667, 0.1802], ["C", 0.8333, 0.1667, 0.1802], ["Si", 1.0, 0.5, 0.222], ["Si", 0.1667, 0.8333, 0.222], ["Si", 0.0, 0.0, 0.222], ["Si", 0.1667, 0.3333, 0.222], ["Si", 0.3333, 0.6667, 0.222], ["Si", 0.3333, 0.1667, 0.222], ["Si", 0.5, 0.5, 0.222], ["Si", 0.6667, 0.8333, 0.222], ["Si", 0.5, 1.0, 0.222], ["Si", 0.6667, 0.3333, 0.222], ["Si", 0.8333, 0.6667, 0.222], ["Si", 0.8333, 0.1667, 0.222], ["C", 0.1667, 0.6667, 0.2359], ["C", 0.3333, 0.0, 0.2359], ["C", 0.1667, 0.1667, 0.2359], ["C", 0.3333, 0.5, 0.2359], ["C", 0.5, 0.8333, 0.2359], ["C", 0.5, 0.3333, 0.2359], ["C", 0.6667, 0.6667, 0.2359], ["C", 0.8333, 0.0, 0.2359], ["C", 0.6667, 0.1667, 0.2359], ["C", 0.8333, 0.5, 0.2359], ["C", 0.0, 0.8333, 0.2359], ["C", 0.0, 0.3333, 0.2359], ["H", 0.1667, 0.6667, 0.2594], ["H", 0.3333, 0.0, 0.2594], ["H", 0.1667, 0.1667, 0.2594], ["H", 0.3333, 0.5, 0.2594], ["H", 0.5, 0.8333, 0.2594], ["H", 0.5, 0.3333, 0.2594], ["H", 0.6667, 0.6667, 0.2594], ["H", 0.8333, 0.0, 0.2594], ["H", 0.6667, 0.1667, 0.2594], ["H", 0.8333, 0.5, 0.2594], ["H", 0.0, 0.8333, 0.2594], ["H", 0.0, 0.3333, 0.2594], ["N", 0.8247, 0.961, 0.8308], ["Dy", 0.7934, 0.4837, 0.7235], ["Dy", 0.6615, 0.651, 0.6748], ["N", 0.0576, 0.3263, 0.8576], ["O", 0.4745, 0.8356, 0.905], ["Al", 0.0927, 0.3811, 0.8968], ["O", 0.3005, 0.3783, 0.711], ["N", 0.6687, 0.4162, 0.8672], ["O", 0.9298, 0.6256, 0.6869], ["O", 0.6419, 0.6282, 0.9132], ["Dy", 0.2657, 0.9505, 0.7317], ["O", 0.7569, 0.1037, 0.7795], ["Dy", 0.6236, 0.1588, 0.808], ["O", 0.691, 0.6958, 0.8553], ["O", 0.3199, 0.1546, 0.9657], ["O", 0.5505, 0.712, 0.7082], ["N", 0.8363, 0.6656, 0.8072], ["O", 0.3103, 0.6448, 0.6389], ["Dy", 0.258, 0.4657, 0.8331], ["N", 0.1611, 0.9752, 0.6913], ["N", 0.8561, 0.8583, 0.6846], ["O", 0.9334, 0.3898, 0.9067], ["O", 0.9345, 0.5297, 0.7646], ["O", 0.7902, 0.2886, 0.7095], ["N", 0.6131, 0.3588, 0.7895], ["Dy", 0.6389, 0.1497, 0.6744], ["O", 0.2188, 0.8061, 0.8638], ["Dy", 0.8406, 0.3433, 0.8617], ["O", 0.4761, 0.456, 0.9618], ["Dy", 0.5858, 0.5124, 0.8213], ["Al", 0.4851, 0.2871, 0.9464], ["Dy", 0.9788, 0.286, 0.7808], ["Al", 0.3061, 0.9926, 0.6651], ["O", 0.1906, 0.8527, 0.9645], ["N", 0.3533, 0.1765, 0.6463], ["O", 0.4176, 0.4742, 0.7877], ["O", 0.2619, 0.5417, 0.9035], ["O", 0.9939, 0.0173, 0.9635], ["Al", 0.7136, 0.9424, 0.7987], ["O", 0.5078, 0.494, 0.6397], ["O", 0.9952, 0.0279, 0.6401], ["O", 0.8411, 0.6618, 0.6387], ["Dy", 0.3089, 0.8182, 0.8189], ["O", 0.0132, 0.8873, 0.8584], ["Al", 0.5196, 0.3497, 0.6592], ["Dy", 0.8478, 0.8345, 0.9295], ["O", 0.004, 0.4989, 0.6397], ["O", 0.841, 0.1629, 0.9618], ["O", 0.1634, 0.7208, 0.9136], ["O", 0.4949, 0.9912, 0.9647], ["Dy", 0.9889, 0.0861, 0.8686], ["O", 0.5452, 0.9107, 0.8144], ["O", 0.118, 0.1987, 0.7912], ["Al", 0.8557, 0.5153, 0.6549], ["Dy", 0.4657, 0.2023, 0.8673], ["Al", 0.8613, 0.8084, 0.835], ["O", 0.1551, 0.3295, 0.9654], ["O", 0.8099, 0.1332, 0.6402], ["Dy", 0.6142, 0.0602, 0.9265], ["Dy", 0.1723, 0.1869, 0.6793], ["O", 0.1382, 0.475, 0.749], ["O", 0.2317, 0.5955, 0.6912], ["Al", 0.8237, 0.9792, 0.6593], ["O", 0.7405, 0.643, 0.7412], ["N", 0.5919, 0.4286, 0.6956], ["N", 0.4332, 0.144, 0.9164], ["O", 0.8952, 0.6752, 0.8982], ["O", 0.8499, 0.6767, 0.9628], ["O", 0.978, 0.9041, 0.7566], ["O", 0.0636, 0.2159, 0.9121], ["O", 0.1051, 0.946, 0.9141], ["Al", 0.8307, 0.7502, 0.7727], ["O", 0.2345, 0.795, 0.7676], ["Al", 0.1533, 0.488, 0.6586], ["Dy", 0.8484, 0.4997, 0.9335], ["O", 0.3751, 0.3299, 0.8418], ["Al", 0.7151, 0.5899, 0.8825], ["Al", 0.8139, 0.4848, 0.795], ["O", 0.3778, 0.6895, 0.8527], ["Al", 0.8979, 0.2097, 0.7084], ["N", 0.9787, 0.1514, 0.7353], ["Al", 0.081, 0.8119, 0.8865], ["Al", 0.0854, 0.0959, 0.7575], ["Dy", 0.6195, 0.8763, 0.8616], ["Al", 0.2597, 0.0151, 0.9367], ["O", 0.479, 0.9813, 0.6401], ["O", 0.7599, 0.0416, 0.6912], ["O", 0.1621, 0.8451, 0.6417], ["Dy", 0.4634, 0.6339, 0.9327], ["O", 0.6423, 0.1297, 0.8609], ["Dy", 0.4353, 0.7876, 0.6781], ["N", 0.6848, 0.3497, 0.6428], ["O", 0.8511, 0.3577, 0.8133], ["O", 0.322, 0.6704, 0.9651], ["Dy", 0.4941, 0.5123, 0.7396], ["Al", 0.0109, 0.1833, 0.9483], ["Al", 0.1822, 0.4446, 0.7146], ["O", 0.1766, 0.3497, 0.64], ["O", 0.2666, 0.1316, 0.7521], ["Al", 0.297, 0.7186, 0.8869], ["O", 0.7916, 0.9705, 0.8984], ["N", 0.4251, 0.9779, 0.695], ["Dy", 0.3477, 0.2301, 0.7959], ["N", 0.6624, 0.3287, 0.9598], ["O", 0.6997, 0.8106, 0.7741], ["O", 0.1674, 0.5706, 0.8051], ["O", 0.3904, 0.0701, 0.8202], ["O", 0.0489, 0.3332, 0.6867], ["Al", 0.1266, 0.6082, 0.7699], ["Dy", 0.7856, 0.9021, 0.7276], ["Al", 0.0009, 0.8204, 0.6762], ["O", 0.6612, 0.8311, 0.6408], ["O", 0.0234, 0.5365, 0.9646], ["O", 0.6566, 0.8154, 0.9613], ["Al", 0.1812, 0.6907, 0.9499]]}, "definitions": "The barrier for holes is the channel's valence edge less the insulator's, and that for electrons is the insulator's conduction edge less the channel's. By our own rule, the glass's valence edge passes over one filled level for every 20 anions, which in oxides usually puts it 0.2 to 0.7 eV under the highest, and with nitrogen can put it further. Its conduction edge passes over up to as many empty levels that are spread over fewer than ten atoms.", "run_times": ["r²SCAN and HSE06 on the channel's crystal in our DFT code (8 atoms): 8 s on 16 vCPUs (Intel Xeon).", "melt, quench and vibrations of the glass with PET-MAD, 6 runs (109 atoms): 1,668 to 1,944 s each on 4 vCPUs (AMD EPYC).", "r²SCAN relaxation of the glass in our DFT code, 6 runs (109 atoms): 128 to 731 s each on 16 vCPUs (AMD EPYC, Intel Xeon).", "levels of the glass in our DFT code, once with HSE06 and twice with dielectric-dependent PBE0, 6 runs (109 atoms): 187 to 543 s each on 16 vCPUs (AMD EPYC, Intel Xeon).", "melt and quench of the insulator on the channel with PET-MAD, 10 runs (283 atoms): 1,103 to 1,355 s each on 16 vCPUs (AMD EPYC).", "r²SCAN relaxation of the stack in our DFT code, 10 runs (379 atoms): 196 to 485 s each on 16 vCPUs (AMD EPYC, Intel Xeon)."]}